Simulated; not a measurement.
{"formula": "Ag5(BF4)2F4", "space_group": "P-1", "property": "electric field gradients and quadrupole couplings", "method": {"name": "r²SCAN", "program": "dft", "known_error": "In our tests on 74 crystals, none a known magnet or with a U, 83 quadrupole couplings lay typically 10% from the measured ones, but small ones can be far off, and in four salts with nearly degenerate d orbitals Fe's Mössbauer splittings were mostly 1.6 to 3 times too large."}, "notes": ["The gradients are for atoms at rest. Vzz is the tensor's principal value of largest size. A coupling is the size of eQVzz/h, for the isotope's tabulated quadrupole moment Q (Stone, IAEA, INDC(NDS)-0833, 2021). A site's number counts its element's sites in the structure's order.", "The gradients are those of the magnetic state, whose order, uneven filling of the orbitals or slight distortion can give a site a gradient or an asymmetry that the structure's symmetry forbids. Where it makes a site's atoms differ, the largest is given. An NQR line leaves out the hyperfine field of that order, which would split it.", "The remaining notes are on the crystal's structure and ground state.", "r²SCAN can choose the wrong magnetic order, or give one to a crystal that really has none."], "caution": "Some of these results are doubtful; see the notes after them.", "values": {"sites": {"Ag1": {"Vzz_1e21_V_per_m2": -4.44, "asymmetry": 0.38}, "Ag2": {"Vzz_1e21_V_per_m2": 7.18, "asymmetry": 0.73}, "Ag3": {"Vzz_1e21_V_per_m2": -4.4, "asymmetry": 0.22}, "B": {"Vzz_1e21_V_per_m2": -0.022, "asymmetry": 0.95, "Vzz_axis": "at 26° to its shortest bond (to F)", "isotope": "11B", "quadrupole_coupling_size_MHz": 0.021, "highest_NQR_line_MHz": 0.012}, "F1": {"Vzz_1e21_V_per_m2": 9.17, "asymmetry": 0.11}, "F2": {"Vzz_1e21_V_per_m2": 13.8, "asymmetry": 0.06}, "F3": {"Vzz_1e21_V_per_m2": 9.03, "asymmetry": 0.67}, "F4": {"Vzz_1e21_V_per_m2": 14.0, "asymmetry": 0.14}, "F5": {"Vzz_1e21_V_per_m2": 14.4, "asymmetry": 0.05}, "F6": {"Vzz_1e21_V_per_m2": 13.5, "asymmetry": 0.17}}}, "structure": {"cell": {"a": 6.664, "b": 6.765, "c": 6.704, "alpha": 64.77, "beta": 68.29, "gamma": 71.3}, "sites": [["Ag", "1a", 0, 0, 0], ["Ag", "2i", 0.0849, 0.3416, 0.3177], ["Ag", "2i", 0.4454, 0.7853, 0.1844], ["B", "2i", 0.388, 0.7419, 0.6865], ["F", "2i", 0.0716, 0.7107, 0.2816], ["F", "2i", 0.2335, 0.8698, 0.5604], ["F", "2i", 0.193, 0.148, 0.0657], ["F", "2i", 0.2972, 0.5678, 0.8736], ["F", "2i", 0.4407, 0.8747, 0.765], ["F", "2i", 0.4206, 0.3482, 0.4526]], "relaxed_in": "r²SCAN", "starting_structure": "a calculated one from the Alexandria database"}, "ground_state": {"method": "r²SCAN", "program": "dft", "energy_above_hull_meV_per_atom": 14, "magnetic_order": "antiferromagnetic"}, "notes_on_the_results": {"notes": ["By Löwdin's projections, B's p orbital along the axis of Vzz holds 0.52 electrons, and the two across it 0.53 each on average. These counts move charge from anions to cations, so they compare only between sites with like neighbours, and to about 0.03 electron. In our tests an imbalance of under 0.2 electron followed the gradient poorly.", "Where the asymmetry is near 1, Vzz's sign and axis say little.", "The remaining notes are on the crystal's structure and ground state.", "The crystal's relaxation moved far from the starting structure.", "Without a U, the gap in r²SCAN of a compound with moments on an open d shell can be several times too narrow."]}, "run_times": {"this_property": ["r²SCAN single point with electric field gradients (38 atoms, 90 k-points, spin-polarised): 98 s on 16 vCPUs (AMD EPYC).", "r²SCAN single point (38 atoms, 90 k-points, spin-polarised): 2.4 min on 16 vCPUs (AMD EPYC).", "Together these used 64 vCPU-minutes."]}}